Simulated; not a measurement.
{"formula": "RhPt7", "space_group": "Fm-3m", "property": "relaxed structure and formation energy", "method": {"name": "r²SCAN", "program": "dft", "known_error": "On alloys and other crystals with few anions or none in our tests, it missed measured formation enthalpies by 0.05 eV per atom and volumes by 1.5% on average. Its competing phases and elements may have used any of our builds. Put on one zero, their energies agreed within 0.13 meV per atom in nine of ten, but about one magnetic run in fifty ended in another state."}, "notes": ["A learned potential took the relaxation's first steps, and DFT finished it. No distortion of lower symmetry was looked for, except any that an order of spins or orbitals brings, so the crystal may be unstable against one.", "The hull is built from a list of measured and predicted phases of these elements, in the same method. Most of those were relaxed by a learned potential and then loosely by DFT, which in a few left the potential's cell as it was.", "In our tests the cohesive energies of 22 transition metals missed by 0.4 eV per atom on average, and a compound carries its elements' errors in proportion.", "The states at the Fermi level are averaged over about 0.1 eV.", "A label such as Pt1 counts that element's sites, in the structure's order.", "The formation energy is relative to fcc Rh and fcc Pt.", "Our list of phases has no other structure of this formula, so none was compared.", "The calculation leaves out spin–orbit coupling, which is strong on Rh, and can change or remove the moments, and with them the order and any gap."], "caution": "Some of these results are doubtful; see the notes after them.", "structure": {"cell": {"a": 7.855}, "sites": [["Rh", "4a", 0, 0, 0], ["Pt", "4b", 0.5, 0.5, 0.5], ["Pt", "24d", 0, 0.25, 0.25]], "relaxed_in": "r²SCAN", "before_relaxation": {"source": "a calculated one from the Open Quantum Materials Database", "space_group": "Fm-3m", "cell": {"a": 7.896}, "sites": [["Rh", "4a", 0, 0, 0], ["Pt", "4b", 0.5, 0.5, 0.5], ["Pt", "24d", 0, 0.25, 0.25]]}}, "values": {"formation_energy_eV_per_atom": -0.003, "energy_above_hull_meV_per_atom": 9, "cohesive_energy_eV_per_atom": 5.65, "band_gap_eV": 0.0, "states_at_fermi_level_per_eV_per_atom": 1.4, "unenhanced_sommerfeld_coefficient_mJ_per_K2_per_mol_of_atoms": 3.29, "density_g_per_cm3": 20.13, "volume_Å3_per_atom": 15.14, "magnetic_order": "ferromagnetic", "kind_of_order_is_decided_in_this_method": true, "net_moment_μB_per_formula_unit": 3.25, "dimensions_of_bonding": 3, "is_polar": false, "nearest_neighbours_Å": {"Pt–Pt": 2.78, "Rh–Pt": 2.78}, "neighbours": {"Rh": "12 Pt at 2.78 Å [cuboctahedron]", "Pt1": "12 Pt at 2.78 Å [cuboctahedron]", "Pt2": "2 Rh at 2.78 Å and 10 Pt at 2.78 Å [cuboctahedron]"}, "lowest_mixture_of_other_formulas": [{"formula": "RhPt4", "space_group": "I4/m", "share_of_atoms": 0.625, "formation_energy_eV_per_atom": -0.02, "structure_is_from": "Alexandria"}, {"formula": "Pt", "share_of_atoms": 0.375}], "energy_above_that_mixture_meV_per_atom": 9}, "notes_on_the_results": {"notes": ["The relaxed crystal is itself among the listed phases, one from OQMD.", "DFT often gives a metal weak moments that the real one lacks, so this one's may not be real.", "Its bands and formation energy have no values with spin–orbit coupling, since the further runs for that didn't find the crystal's magnetic state again. Those runs have no gap, with the coupling or without it."]}, "run_times": {"relaxation_and_ground_state": ["The learned potential PET-MAD, first guess at the structure, which DFT may not use (8 atoms): 11 s on 4 vCPUs (Intel Xeon).", "r²SCAN single point, 12 runs (8 atoms): from 4 s (7×7×7 k-mesh, light settings) to 21 s (9×9×9 k-mesh, spin-polarised) on 4 vCPUs, summing to 2.2 min.", "r²SCAN single point (16 atoms, 216 k-points, spin-polarised, light settings): 36 s on 16 vCPUs (Intel Xeon).", "r²SCAN relaxation, 5 runs (8 atoms, spin-polarised): from 11 s (7×7×7 k-mesh, 2 steps) to 33 s (9×9×9 k-mesh, 4 steps) on 4 vCPUs (Intel Xeon), summing to 98 s.", "r²SCAN single point, 3 runs (8 atoms, 7×7×7 k-mesh, spin-polarised, light settings): 12 to 19 s each on 4 vCPUs, summing to 44 s.", "r²SCAN single point with band energies (8 atoms, 9×9×9 k-mesh, bands at 72 k-points, spin-polarised): 16 s on 4 vCPUs (AMD EPYC 9R45).", "r²SCAN single point with density of states, 2 runs (8 atoms, 6×6×6 k-mesh, 12×12×12 k-mesh for the density of states, spin-polarised): 12 to 16 s each on 4 vCPUs (Intel Xeon 6975P-C).", "r²SCAN+SOC single point with density of states (8 atoms, 6×6×6 k-mesh, 12×12×12 k-mesh for the density of states): 9.3 min on 4 vCPUs (Intel Xeon 6975P-C).", "Together these used 69 vCPU-minutes."]}}